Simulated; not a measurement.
{"material": "amorphous SiO₂/largely crystalline HfO₂ with an oxide layer of 50% Ge and 50% Sr", "family": "dipole layers between amorphous silica and largely crystalline hafnia", "design": {"dopant": "Ge", "codopant": "Sr", "share": 50}, "added_cations_1e14_per_cm2": {"Ge": 3.63, "Sr": 3.63}, "method": "Learned potentials made this structure. NEP89 quenched the two films, and PET-MAD relaxed them, and then, with every mass set to 25 u, melted the middle of the stack at 5000 K, held it at 3200 K for 4.5 ps, cooled it to 1400 K in 9 ps and then to 100 K, and relaxed it. r²SCAN at 500 eV (PAW, Γ point, dipole correction) then relaxed it for up to 12 steps, towards 0.12 eV/Å. Atoms tagged 0 stayed where the potentials put them, and those tagged 2 moved as one body. The undoped stacks' and crystalline oxides' values were calculated beforehand in the DFT code, with the same PAW files. A threshold shift is the vacuum step of a blank, which is the same stack with a layer of HfO₂, less this stack's.", "check_against_measurements": "This method missed its check: for six elements, differences between mean shifts were 0.32 V off, where 0.25 was allowed and predicting no change gives 0.44. That supports a large change's direction, and not its size. The other quantities are unchecked. No measured shift was compared for Ge. Measured with Sr alone, in other stacks: the most negative of five caps of unknown dose (Kirsch et al., Applied Physics Letters, 2008), whose shifts were 0.25 to 0.6 V in size (Sivasubramani et al., VLSI Symposium 2007).", "limits": "There is no silicon channel, gate metal or fixed charge, and the layer was put at the interface by hand. The potentials have no explicit long-range electrostatics. PET-MAD's energies favour large dipoles more than r²SCAN's do, so it probably exaggerates differences between layers. The slab's free faces can set its gap. The melt's height is fixed by an assumed volume for each oxide, which the added thickness mostly repeats.", "note": "This is one small glass. Its step scatters from glass to glass by 0.6 to 1.2 V, depending on the layer, so only the mean of many is a prediction. A state's shares are as the DFT code divides it among the atoms, and another division would give other shares.", "zero_of_the_shifts": "The blank only adds HfO₂ to HfO₂, which should shift nothing, yet its vacuum step lies 0.26 ± 0.05 V from that of the stack with no layer, for an unknown cause. So the zero of these shifts is unsure by about that much, and those from the blank were mostly more negative than the measured ones.", "threshold_shift_of_all_cells_V": {"mean": -0.64, "standard_error": 0.074, "cells": 128, "mean_from_the_stack_with_no_layer": -0.375}, "r2SCAN": {"vacuum_step_hafnia_less_silica_eV": -1.903, "slab_gap_eV": 3.388, "highest_filled_state_shares": {"O": 0.93, "Si": 0.05, "Hf": 0.0, "Ge": 0.0, "Sr": 0.02}, "lowest_empty_state_shares": {"O": 0.37, "Si": 0.0, "Hf": 0.63, "Ge": 0.0, "Sr": 0.0}, "threshold_shift_V": 0.228, "largest_force_left_eV_per_angstrom": 0.069, "dopants": {"Ge": {"effective_coordination_number": 4.23, "oxygen_bond_angstrom": 1.79, "share_of_its_oxygens_on_Si": 0.28, "share_of_its_oxygens_on_Hf": 0.78}, "Sr": {"effective_coordination_number": 4.86, "oxygen_bond_angstrom": 2.521, "share_of_its_oxygens_on_Si": 0.75, "share_of_its_oxygens_on_Hf": 0.35}}, "Si_O_Si_bridges": 41, "oxygens_on_one_Si": 14, "O_O_bonds": 0}, "structure_from_the_learned_potentials": {"cell_angstrom": [10.5, 10.5, 29.0], "elements": "O O O Si O O O Si Si Si O O O O Si O O O O O O O O O O Si Si O O O Si Si O Si O O Si O O O Si Si Si O Si O O Si O O O O O O O O Si O Si O O Si Si O Si O Si Si O Si O O O Hf O O Hf O O Hf O O O Hf O O Hf Hf Hf O O Hf Hf O O O Hf Hf O O O O O O O Hf O Hf Hf Hf O O O O O O O Hf O O Hf O O Hf O Hf O O O Hf Hf O Hf O O O O O O O O Hf Hf O O O Ge Ge Ge O O O Sr O O Ge O Sr Sr O Sr O O O", "tags": "10011101101011011000001010011010111000100000101001110010001011000011011122122111111212222111221121222212211112121222111122112111111121211222212111111111111111111111", "positions_angstrom": [[8.844, 3.154, 12.808], [8.244, 7.063, 5.166], [1.873, 1.411, 6.985], [1.008, 5.678, 14.287], [3.453, 6.813, 12.134], [2.255, 6.072, 10.128], [1.326, 9.439, 7.254], [6.16, 9.796, 11.15], [0.142, 2.997, 9.429], [7.905, 9.722, 8.462], [4.947, 5.161, 14.024], [9.821, 8.393, 6.444], [4.878, 0.225, 10.708], [0.921, 2.642, 13.063], [4.308, 3.884, 6.375], [9.736, 0.58, 12.948], [4.069, 3.958, 10.594], [9.495, 9.501, 8.791], [7.973, 9.884, 5.251], [5.726, 4.216, 5.651], [7.394, 2.097, 5.518], [3.8, 10.243, 7.48], [7.553, 4.585, 14.726], [7.485, 3.846, 7.568], [7.581, 5.77, 9.526], [7.238, 3.66, 5.955], [0.405, 1.994, 6.735], [2.514, 1.175, 11.664], [3.529, 3.049, 13.375], [1.698, 5.361, 7.721], [4.279, 8.138, 12.521], [2.68, 9.256, 8.102], [1.742, 3.336, 9.329], [3.323, 10.456, 10.964], [10.242, 2.218, 10.791], [7.784, 0.582, 7.581], [1.443, 4.853, 6.191], [3.001, 4.612, 5.68], [1.616, 4.802, 15.507], [8.394, 4.509, 5.176], [8.338, 4.94, 8.426], [3.43, 1.327, 7.375], [1.965, 6.646, 8.66], [0.536, 7.417, 8.718], [7.65, 3.123, 13.918], [4.382, 4.26, 7.978], [9.624, 4.3, 9.377], [0.031, 8.687, 7.847], [7.431, 8.528, 7.423], [2.553, 9.746, 9.692], [7.075, 9.682, 9.814], [6.831, 10.189, 12.498], [0.649, 3.451, 6.098], [0.347, 5.81, 5.388], [5.037, 2.96, 15.594], [4.195, 2.248, 6.288], [9.213, 5.822, 5.703], [9.158, 5.789, 7.33], [2.387, 1.961, 13.12], [9.852, 1.128, 5.854], [3.241, 9.372, 12.237], [10.036, 2.039, 12.412], [8.248, 0.815, 6.027], [3.086, 7.684, 8.042], [8.273, 8.459, 6.008], [10.147, 2.132, 8.13], [1.924, 6.489, 11.685], [3.447, 3.434, 9.274], [3.798, 1.894, 8.847], [4.887, 3.517, 14.095], [0.723, 7.523, 11.749], [6.982, 6.048, 12.332], [9.345, 1.064, 21.558], [5.422, 9.9, 22.259], [1.772, 2.443, 20.264], [4.148, 2.758, 23.456], [5.621, 6.221, 21.946], [7.436, 8.832, 18.519], [9.704, 7.984, 21.216], [2.771, 4.184, 19.763], [5.127, 6.289, 19.963], [6.578, 3.722, 17.961], [8.025, 5.996, 18.263], [3.041, 7.783, 23.203], [8.864, 0.42, 17.038], [1.253, 4.434, 21.763], [5.515, 2.688, 21.916], [7.975, 1.021, 23.094], [0.584, 6.43, 21.746], [5.595, 9.381, 16.168], [4.042, 4.601, 18.195], [5.802, 9.812, 18.155], [2.801, 4.437, 23.066], [3.602, 9.738, 23.651], [9.197, 3.86, 21.144], [7.479, 7.055, 20.848], [0.183, 2.632, 22.023], [2.927, 0.761, 19.656], [6.221, 8.169, 22.748], [7.07, 6.008, 23.443], [4.008, 4.341, 21.42], [6.536, 4.406, 21.539], [2.412, 0.876, 14.342], [8.935, 9.542, 23.056], [1.347, 8.378, 22.293], [8.727, 7.649, 19.382], [7.514, 7.144, 14.908], [4.511, 7.756, 16.07], [9.45, 4.394, 19.057], [8.196, 7.642, 22.618], [7.884, 2.017, 15.067], [9.344, 2.691, 23.576], [0.917, 4.266, 18.345], [1.67, 2.767, 23.628], [1.772, 6.192, 23.507], [1.325, 0.775, 22.088], [2.191, 9.387, 19.945], [5.84, 5.619, 18.255], [1.136, 0.691, 18.276], [2.282, 6.251, 20.169], [10.433, 9.871, 21.495], [4.075, 7.811, 21.545], [10.094, 7.238, 16.874], [1.976, 0.836, 16.35], [6.359, 0.078, 23.834], [4.735, 2.64, 17.568], [2.616, 7.696, 17.091], [9.135, 4.126, 16.948], [9.755, 9.733, 19.54], [3.451, 7.851, 19.62], [8.727, 5.926, 16.024], [1.48, 7.236, 14.629], [8.107, 4.334, 22.941], [9.906, 5.682, 14.411], [6.638, 0.96, 21.529], [10.119, 6.057, 19.844], [0.964, 9.591, 15.842], [6.869, 2.773, 23.424], [9.5, 6.067, 22.954], [4.025, 0.962, 21.58], [4.226, 6.049, 23.465], [7.969, 2.299, 17.062], [2.901, 1.157, 23.227], [6.323, 1.241, 17.652], [4.756, 7.98, 14.031], [4.827, 9.775, 19.934], [9.895, 0.598, 18.423], [1.106, 7.909, 16.267], [1.198, 3.606, 16.716], [5.43, 8.283, 11.367], [6.192, 2.976, 13.238], [2.718, 2.726, 16.955], [0.932, 9.458, 13.229], [5.636, 6.19, 16.372], [4.824, 7.901, 18.108], [6.532, 5.966, 13.975], [4.262, 2.464, 19.573], [7.597, 10.005, 14.632], [5.403, 5.836, 10.422], [3.684, 0.555, 17.695], [9.173, 5.762, 11.502], [1.453, 5.312, 12.758], [0.426, 2.166, 16.118], [9.226, 2.241, 18.81]]}, "structure_after_r2SCAN": {"cell_angstrom": [10.5, 10.5, 29.0], "elements": "O O O Si O O O Si Si Si O O O O Si O O O O O O O O O O Si Si O O O Si Si O Si O O Si O O O Si Si Si O Si O O Si O O O O O O O O Si O Si O O Si Si O Si O Si Si O Si O O O Hf O O Hf O O Hf O O O Hf O O Hf Hf Hf O O Hf Hf O O O Hf Hf O O O O O O O Hf O Hf Hf Hf O O O O O O O Hf O O Hf O O Hf O Hf O O O Hf Hf O Hf O O O O O O O O Hf Hf O O O Ge Ge Ge O O O Sr O O Ge O Sr Sr O Sr O O O", "tags": "10011101101011011000001010011010111000100000101001110010001011000011011122122111111212222111221121222212211112121222111122112111111121211222212111111111111111111111", "positions_angstrom": [[8.996, 3.403, 12.732], [8.244, 7.063, 5.166], [1.873, 1.411, 6.985], [1.256, 5.878, 14.283], [3.559, 6.925, 11.946], [2.189, 6.036, 10.119], [1.326, 9.439, 7.254], [6.184, 9.897, 11.102], [0.153, 3.027, 9.398], [7.905, 9.722, 8.462], [4.981, 5.23, 13.678], [9.821, 8.393, 6.444], [4.905, 0.313, 10.64], [1.018, 2.76, 12.962], [4.308, 3.884, 6.375], [9.758, 0.747, 12.955], [4.041, 3.956, 10.58], [9.495, 9.501, 8.791], [7.973, 9.884, 5.251], [5.726, 4.216, 5.651], [7.394, 2.097, 5.518], [3.8, 10.243, 7.48], [7.645, 4.799, 14.643], [7.485, 3.846, 7.568], [7.585, 5.775, 9.53], [7.238, 3.66, 5.955], [0.405, 1.994, 6.735], [2.472, 1.158, 11.564], [3.665, 3.038, 13.111], [1.698, 5.361, 7.721], [4.419, 8.196, 12.386], [2.68, 9.256, 8.102], [1.748, 3.349, 9.284], [3.37, 10.482, 10.916], [10.271, 2.238, 10.755], [7.784, 0.582, 7.581], [1.443, 4.853, 6.191], [3.001, 4.612, 5.68], [1.709, 4.908, 15.477], [8.394, 4.509, 5.176], [8.338, 4.94, 8.426], [3.43, 1.327, 7.375], [1.965, 6.646, 8.66], [0.536, 7.417, 8.718], [7.747, 3.38, 13.783], [4.382, 4.26, 7.978], [9.634, 4.321, 9.358], [0.031, 8.687, 7.847], [7.431, 8.528, 7.423], [2.579, 9.717, 9.702], [7.148, 9.779, 9.831], [6.801, 10.289, 12.472], [0.649, 3.451, 6.098], [0.347, 5.81, 5.388], [5.089, 3.066, 15.321], [4.195, 2.248, 6.288], [9.213, 5.822, 5.703], [9.158, 5.789, 7.33], [2.455, 2.029, 12.97], [9.852, 1.128, 5.854], [3.383, 9.45, 12.253], [10.098, 2.185, 12.372], [8.248, 0.815, 6.027], [3.086, 7.684, 8.042], [8.273, 8.459, 6.008], [10.147, 2.132, 8.13], [2.015, 6.546, 11.651], [3.45, 3.446, 9.245], [3.798, 1.894, 8.847], [4.979, 3.62, 13.812], [0.824, 7.588, 11.796], [7.111, 6.335, 12.456], [9.533, 1.155, 21.274], [5.61, 9.992, 21.974], [1.965, 2.535, 20.036], [4.336, 2.849, 23.172], [5.809, 6.312, 21.662], [7.556, 8.925, 18.167], [9.892, 8.086, 20.929], [2.94, 4.274, 19.486], [5.324, 6.359, 19.664], [6.704, 3.873, 17.605], [8.114, 6.115, 17.983], [3.229, 7.875, 22.918], [8.968, 0.543, 16.788], [1.441, 4.525, 21.479], [5.703, 2.779, 21.632], [8.163, 1.112, 22.81], [0.772, 6.521, 21.462], [5.43, 9.53, 15.882], [4.188, 4.74, 17.896], [5.919, 9.911, 17.828], [2.989, 4.528, 22.781], [3.79, 9.83, 23.367], [9.369, 3.948, 20.89], [7.649, 7.186, 20.559], [0.371, 2.723, 21.738], [3.08, 0.865, 19.416], [6.409, 8.261, 22.463], [7.258, 6.1, 23.159], [4.196, 4.432, 21.136], [6.724, 4.498, 21.255], [2.499, 0.962, 14.202], [9.123, 9.633, 22.772], [1.535, 8.47, 22.009], [8.895, 7.794, 19.076], [7.674, 7.386, 14.942], [4.381, 7.904, 15.847], [9.536, 4.527, 18.85], [8.384, 7.734, 22.333], [7.962, 2.208, 14.87], [9.532, 2.782, 23.291], [1.021, 4.35, 18.247], [1.858, 2.858, 23.344], [1.96, 6.284, 23.223], [1.513, 0.866, 21.803], [2.343, 9.5, 19.736], [5.93, 5.803, 17.895], [1.234, 0.778, 18.097], [2.455, 6.36, 19.924], [10.621, 9.962, 21.21], [4.263, 7.902, 21.26], [10.202, 7.43, 16.889], [2.094, 0.96, 16.191], [6.547, 0.169, 23.549], [4.855, 2.761, 17.284], [2.672, 7.954, 17.207], [9.391, 4.247, 16.727], [9.843, 9.834, 19.274], [3.591, 7.959, 19.33], [8.875, 6.112, 15.853], [1.935, 7.354, 14.754], [8.295, 4.426, 22.657], [10.164, 6.11, 14.322], [6.826, 1.051, 21.245], [10.232, 6.166, 19.596], [1.058, 9.708, 15.694], [7.057, 2.865, 23.14], [9.688, 6.158, 22.669], [4.213, 1.053, 21.296], [4.414, 6.14, 23.181], [8.099, 2.457, 16.831], [3.089, 1.248, 22.942], [6.443, 1.342, 17.372], [5.027, 7.883, 13.842], [4.96, 9.832, 19.595], [9.986, 0.718, 18.181], [1.201, 8.092, 16.29], [1.197, 3.69, 16.609], [5.508, 8.368, 11.207], [6.349, 3.163, 13.007], [2.764, 2.845, 16.884], [0.975, 9.611, 13.109], [5.598, 6.326, 15.898], [5.017, 7.875, 17.782], [6.435, 6.282, 14.06], [4.433, 2.584, 19.303], [7.73, 10.156, 14.528], [5.529, 5.698, 10.669], [3.796, 0.667, 17.448], [9.202, 5.963, 11.46], [1.712, 5.416, 12.805], [0.517, 2.24, 15.94], [9.332, 2.353, 18.589]]}, "run_times": ["melt and quench of 2 cells with the learned potential PET-MAD, 64 runs (164 atoms): 3,518 to 6,139 s each on 4 vCPUs (AMD EPYC).", "r²SCAN relaxation, 128 runs (164 atoms): 112 to 991 s each on 16 vCPUs (AMD EPYC, Intel Xeon).", "HSE06 single point, 4 runs (164 atoms): 433 to 729 s each on 16 vCPUs (AMD EPYC, Intel Xeon)."]}